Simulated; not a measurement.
{"formula": "Co3OF5", "space_group": "P-1", "property": "magnetic ordering temperature, exchange couplings and magnons", "method": {"name": "r²SCAN+U (U = 2.3 eV on Co) fit to collinear orders' energies, with a classical Monte Carlo", "program": "The DFT code and UppASD 6.0.2", "known_error": "On oxides and fluorides with a U it was mostly too low, and came within a quarter of the measured ordering temperature for 7 of 9 in our first test but only 1 of 11 in a second, where it gave 0.1 to 2 times the measured one, and it was far too high for a ferromagnetic iodide."}, "notes": ["The couplings are from the energies of collinear orders, with the relaxed crystal held. 27 runs were made, in cells of up to 36 atoms. The k-meshes have 24 to 48 points.", "The Curie–Weiss temperature is much rougher than an ordering temperature, and can have the wrong sign where couplings compete.", "A coupling's neighbours are the number of such pairs that an atom of its first site has, on average.", "With a U the couplings and magnons may still be too strong. Classical spins order too low, which can hide that in the temperature.", "An element's sites are numbered as they come in the structure.", "The remaining notes are on the crystal's structure and ground state.", "In our tests on five chlorides and bromides, the gap in r²SCAN with a U was up to 1.5 eV too narrow. We have tested no fluoride, whose gap may be several eV too narrow.", "r²SCAN+U can choose the wrong magnetic order, or give one to a crystal that really has none."], "values": {"curie_temperature_K": null, "mean_field_temperature_K": null, "curie_weiss_temperature_K": -261, "model_keeps_the_order": true, "magnon_bandwidth_meV": 65, "spin_wave_stiffness_meV_Å2": 421, "exchange_stiffness_pJ_per_m": 1.7, "mean_spins_with_what_they_induce_μB": {"Co1": 3.0, "Co2": 3.0, "Co3": 3.0, "Co4": 4.0}, "chief_couplings": [{"pair": "Co1–Co3", "distance_Å": 3.12, "neighbours": 2, "spins": "parallel", "J_meV": 6.4}, {"pair": "Co4–Co4", "distance_Å": 3.17, "neighbours": 1, "spins": "parallel", "J_meV": -2.9}, {"pair": "Co3–Co4", "distance_Å": 3.34, "neighbours": 1, "spins": "opposed", "J_meV": -37.6}, {"pair": "Co3–Co4", "distance_Å": 3.7, "neighbours": 1, "spins": "opposed", "J_meV": -3.0}, {"pair": "Co3–Co4", "distance_Å": 3.72, "neighbours": 1, "spins": "opposed", "J_meV": -5.4}, {"pair": "Co3–Co4", "distance_Å": 3.72, "neighbours": 1, "spins": "opposed", "J_meV": -2.9}, {"pair": "Co3–Co4", "distance_Å": 3.84, "neighbours": 1, "spins": "opposed", "J_meV": -3.7}, {"pair": "Co1–Co4", "distance_Å": 3.4, "neighbours": 2, "spins": "opposed", "J_meV": -36.1}, {"pair": "Co1–Co4", "distance_Å": 3.69, "neighbours": 2, "spins": "opposed", "J_meV": -3.3}, {"pair": "Co2–Co3", "distance_Å": 3.65, "neighbours": 2, "spins": "opposed", "J_meV": -3.1}, {"pair": "Co2–Co3", "distance_Å": 3.69, "neighbours": 2, "spins": "opposed", "J_meV": -1.5}, {"pair": "Co1–Co2", "distance_Å": 3.7, "neighbours": 2, "spins": "opposed", "J_meV": -3.8}]}, "structure": {"cell": {"a": 4.669, "b": 5.596, "c": 7.786, "alpha": 87.65, "beta": 88.68, "gamma": 88.23}, "sites": [["Co", "1a", 0, 0, 0], ["Co", "1e", 0.5, 0.5, 0], ["Co", "2i", 0.0124, 0.3242, 0.6639], ["Co", "2i", 0.4706, 0.8538, 0.6782], ["O", "2i", 0.2045, 0.0337, 0.7697], ["F", "2i", 0.1958, 0.6992, 0.103], ["F", "2i", 0.2098, 0.3617, 0.4268], ["F", "2i", 0.3016, 0.2036, 0.1066], ["F", "2i", 0.3077, 0.5388, 0.7621], ["F", "2i", 0.307, 0.8685, 0.4364]], "relaxed_in": "r²SCAN+U (U = 2.3 eV on Co)", "starting_structure": "a calculated one from the Materials Project"}, "ground_state": {"method": "r²SCAN+U", "program": "dft", "energy_above_hull_meV_per_atom": 49, "magnetic_order": "ferrimagnetic"}, "notes_on_the_results": {"notes": ["They are fitted to E = −Σ J e·e over pairs of unit vectors, so a positive J favours parallel spins. There are 16 couplings, out to 3.8 Å, which take in those of longer bonds. Of the couplings, 4 are too small to tell from none, and taken as none. The fit misses the energies by 0.59 meV per spin, where those energies span 67 meV per spin.", "All of one atom's couplings add up to: Co1 +99.3, Co2 +16.8, Co3 +63.6, Co4 +89.1 meV. In such a sum each counts as positive where it favours this order. In the model, parallel spins lie 67 meV per spin above this order, with the structure held.", "In the model this order is stable against every small turn, so no spiral, canting or other order lies lower.", "In a classical Monte Carlo (UppASD) it orders at 134 K, against 312 K in mean field. In a ferrimagnet the Curie–Weiss temperature describes only the susceptibility far above the transition, and says little about the transition itself. But the spins that order there have next to no net moment, which lies on others that would order lower, so that is no Curie temperature.", "The magnons are from linear spin-wave theory without anisotropy. Their stiffness is the geometric mean of three principal values that run from 330 to 650 meV Å².", "With the same couplings, quantum spins that all had one S would have mean-field and Curie–Weiss temperatures (S + 1)/S times as large as these classical ones. But the model's moments differ in size, and if the real spins do too, no such factor holds.", "The remaining notes are on the crystal's structure and ground state.", "Another structure of this formula, one from the Materials Project in space group Pmn2_1, lies 6 meV per atom below the crystal."]}, "run_times": {"this_property": ["r²SCAN+U single point, 27 runs (spin-polarised): from 10 s (18 atoms, 48 k-points) to 43 s (36 atoms, 24 k-points) on 16 vCPUs (AMD EPYC), summing to 12 min.", "UppASD, classical Heisenberg Monte Carlo temperature scan with the model's ground state and spin waves (6 spins and 23 couplings per cell, supercells of some thousands of spins): 17 s on 16 vCPUs (AMD EPYC).", "Together these used 3.3 vCPU-hours."]}}